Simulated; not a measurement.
{"formula": "Nd10OSe14", "space_group": "I4_1/acd", "property": "relaxed structure and ground state", "method": {"name": "LAK", "program": "VASP 6.6.1", "in_general": "The crystal is relaxed with density functional theory in VASP, a plane-wave PAW code, using LAK, a meta-GGA functional, with spin. DFT starts from a learned potential's guess (PET-MAD or PET-OMat) where that lies near the starting structure, and from the starting structure too where the guess goes far. A few collinear magnetic orders are tried wherever a moment survives, and the relaxation keeps the starting symmetry unless such an order lowers it. All this is at 0 K, for perfectly ordered crystals, without zero-point energy, spin–orbit coupling, a Hubbard U or long-range dispersion forces. VASP gives the energies, forces and stresses, and our own optimiser moves the atoms and the cell, with the stress corrected for the finite cutoff.", "caveats": ["Holding 4f in the core can leave false steps in formation energy against La and Lu, which keep it in the valence. We haven't measured them in LAK. A frozen 4f shell overstates the lanthanides' contraction. In our r²SCAN tests against measured cells, insulators' volumes were typically 2% too large with Pr or Nd and 1 to 2% too small with Dy to Tm, against 0.5% too large with Y, La or Lu.", "Our PAW files hold the 4f electrons of Nd in the core, as those of a trivalent ion, so its 4f moments and levels are left out unless a method treats that shell by name."]}, "notes": ["Nd is calculated as trivalent, with its 4f electrons held in the core, so their moment and levels are left out.", "Holding 4f in the core can leave false steps in formation energy against La and Lu, which keep it in the valence. We haven't measured them in LAK. A frozen 4f shell overstates the lanthanides' contraction. In our r²SCAN tests against measured cells, insulators' volumes were typically 2% too large with Pr or Nd and 1 to 2% too small with Dy to Tm, against 0.5% too large with Y, La or Lu."], "structure": {"origin_choice": 2, "cell": {"a": 15.942, "c": 21.134}, "sites": [["Nd", "16f", 0.1351, 0.3851, 0.125], ["Nd", "32g", 0.0064, 0.1214, 0.8097], ["Nd", "32g", 0.1274, 0.0282, 0.0474], ["O", "8a", 0, 0.25, 0.375], ["Se", "16e", 0.3488, 0, 0.25], ["Se", "32g", 0.0248, 0.1177, 0.504], ["Se", "32g", 0.0375, 0.0697, 0.1723], ["Se", "32g", 0.1535, 0.0739, 0.9059]], "relaxed_in": "LAK", "starting_structure": "a measured one from the Crystallography Open Database", "before_relaxation": {"space_group": "I4_1/acd", "origin_choice": 2, "cell": {"a": 15.598, "c": 20.629}, "sites": [["Nd", "16f", 0.1338, 0.3838, 0.125], ["Nd", "32g", 0.0046, 0.1208, 0.8093], ["Nd", "32g", 0.1296, 0.0269, 0.0474], ["O", "8a", 0, 0.25, 0.375], ["Se", "16e", 0.354, 0, 0.25], ["Se", "32g", 0.0225, 0.1188, 0.5024], ["Se", "32g", 0.0388, 0.0706, 0.1716], ["Se", "32g", 0.157, 0.0711, 0.9073]]}}, "values": {"volume_Å3_per_atom": 26.86, "density_g_per_cm3": 6.34, "formation_energy_eV_per_atom": -2.193, "band_gap_eV": 1.93, "least_direct_gap_eV": 1.95, "magnetic_order_without_4f_moments": "none"}, "measured": ["The calculation began from the structure of COD 1508489 (Weber et al., Crystals, 2012, doi:10.3390/cryst2031136)."], "notes_on_the_results": {"notes": ["Relaxed Nd₁₀OSe₁₄: space group I4_1/acd, 100 atoms in the primitive cell, 26.86 Å³ per atom, 6.34 g/cm³", "Neighbours: Nd1 has 8 Se at 3.01 to 3.23 Å. Nd2 has 1 O at 2.47 Å and 7 Se at 2.93 to 3.56 Å [1 more Se at 4.14 Å]. Nd3 has 8 Se (7 at 2.96 to 3.13 and 1 at 3.70 Å) and 1 Nd at 3.91 Å. O has 4 Nd at 2.47 Å. Se1 has 6 Nd (2 at 2.99, 2 at 3.23 and 2 at 3.27 Å). Se2 has 5 Nd (4 at 2.93 to 3.10 and 1 at 3.56 Å). Se3 has 5 Nd at 3.01 to 3.15 Å. Se4 has 6 Nd (5 at 3.02 to 3.20 and 1 at 3.70 Å).", "Formation energy: −2.193 eV per atom, from double hcp Nd (space group P6_3/mmc, with weak antiferromagnetic 5d moments in LAK), O₂ molecules and trigonal Se (space group P3_121).", "Magnetism: no moments survive from a start with parallel spins. Nd's 4f moment is left out, since its 4f electrons are held in the core.", "Band gap (LAK): 1.93 eV, indirect, from Γ to a point near k = (0, 0, 0.33). At their nearest, the two edges' k-points lie 0.10 Å⁻¹ apart. The least direct gap is 1.95 eV, at Γ. Here k is in the reciprocal axes of the conventional cell."]}, "run_times": {"this_calculation": ["The learned potential PET-OMat, first guess at the structure, which DFT may not use (100 atoms): 11 s on 4 vCPUs (AMD EPYC).", "VASP, LAK single point, 2 runs (100 atoms): 79 min (2×2×2 k-mesh) and 88 min (4 k-points, spin-polarised, light settings) on 16 vCPUs (AMD EPYC).", "The learned potential PET-OMat, finite-difference Hessian to precondition DFT's relaxation (100 atoms): 17 s on 4 vCPUs (AMD EPYC).", "VASP, LAK relaxation (100 atoms, 4 k-points, 5 steps): 4.0 h on 16 vCPUs (AMD EPYC).", "VASP, LAK single point with band energies (100 atoms, 4 k-points, bands at 34 k-points): 5.3 h on 16 vCPUs (Intel Xeon).", "Together these used 193 vCPU-hours."]}}